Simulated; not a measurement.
{"formula": "Zr2PtAuAl2", "space_group": "P-6m2", "property": "Mössbauer parameters", "of": {"nucleus": "197Au"}, "method": {"name": "r²SCAN", "program": "dft", "known_error": "Those of linear gold(I) were 11 to 38% too small, and those of square-planar gold(III) up to 1.9 mm/s off, most of all where the measured one is near zero. These runs use the DFT code's usual PAW data, as the ground state did."}, "notes": ["The hyperfine field rests on the calculated magnetic order, leaves out its orbital and dipolar parts, which can be as large, and isn't given as a value. It has hardly been tested at this nucleus, and may be several times off.", "Spin–orbit coupling is left out, which can move the gradients at and beside Pt and Au. In our tests it moved some heavy elements' by next to nothing, and Bi's in Bi₂Se₃ by over half.", "The gradients are those of the magnetic state, whose order, uneven filling of the orbitals or slight distortion can give a site a gradient or an asymmetry that the structure's symmetry forbids.", "The line was fitted to shifts from −1.47 to +2.45 mm/s, so one outside that range may be further off.", "The remaining notes are on the crystal's structure and ground state.", "r²SCAN can give a metal moments that are too large, or that the real one lacks, and can choose the wrong order."], "caution": "The crystal's structure or ground state is in some doubt; see the notes after the results.", "values": {"sites": {"Au": {"isomer_shift_mm_per_s": null, "quadrupole_splitting_mm_per_s": 2.17, "Vzz_1e21_V_per_m2": 20.5, "asymmetry": 0, "Vzz_axis": "along c", "contact_hyperfine_field_T": null}}}, "structure": {"cell": {"a": 4.435, "c": 6.334}, "sites": [["Zr", "2g", 0, 0, 0.2417], ["Pt", "1c", "1/3", "2/3", 0], ["Au", "1f", "2/3", "1/3", 0.5], ["Al", "1d", "1/3", "2/3", 0.5], ["Al", "1e", "2/3", "1/3", 0]], "relaxed_in": "r²SCAN", "starting_structure": "a calculated one from the Open Quantum Materials Database"}, "ground_state": {"method": "r²SCAN", "program": "dft", "energy_above_hull_meV_per_atom": 110, "magnetic_order": "ferromagnetic", "kind_of_order_is_decided_in_this_method": false}, "notes_on_the_results": {"notes": ["The parameters are for atoms at rest. Velocities are for the γ ray of 77.3 keV. The splitting has the sign of eQVzz, for the ground level's tabulated quadrupole moment Q of +547 mb (Stone, IAEA, INDC(NDS)-0833, 2021).", "At Au the isomer shift comes out as +4.83 mm/s.", "At Au the calculation gives a contact hyperfine field of −24.8 T, counted as positive along the crystal's net spin moment.", "By Löwdin's projections in the DFT code, Au's d orbitals hold 9.50 electrons, and dxy + dx²−y² − (dxz + dyz)/2 − dz² is −0.06, with z along the axis of Vzz. These counts move charge from anions to cations, so they compare only between sites with like neighbours, and to about 0.03 electron. A positive imbalance makes Vzz more positive, but uneven p orbitals, which aren't counted, often outweigh it.", "The isomer shift is against a source in Pt, from the density at the nucleus by a straight line that is fitted to the measured shifts of 12 sites. It misses those by nearly a fifth of their range, so the shift isn't given as a value.", "The remaining notes are on the crystal's structure and ground state.", "The magnetic order is undecided, since the lowest states are too close to rank with confidence."]}, "run_times": {"this_property": ["r²SCAN single point with electric field gradients (6 atoms, 4,693 k-points, spin-polarised): 4.1 min on 4 vCPUs (Intel Xeon).", "r²SCAN single point with electric field gradients on a coarser k-mesh as a check (6 atoms, 1,960 k-points, spin-polarised): 1.7 min on 4 vCPUs (Intel Xeon).", "r²SCAN single point (6 atoms, 1,152 k-points, spin-polarised): 78 s on 4 vCPUs (Intel Xeon).", "Together these used 29 vCPU-minutes."]}}